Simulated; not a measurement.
{"material": "amorphous Si₈₀Al₂₀ oxynitride with 48% N", "nominal_atomic_percent": {"Al": 7.9, "N": 29.04, "O": 31.46, "Si": 31.59}, "how_its_cells_were_made": "The learned potential PET-MAD-S 1.6 cooled 6 melts of about 102 atoms (starting temperature 3800 to 4300 K) at 83 to 94 K/ps, with its pressure corrected to DFT's, to 45% of their starting temperature, and then to 300 K in a few ps. VASP, in r²SCAN+rVV10 without spin, then relaxed each glass's atoms and volume at 0 K. Springs kept the hot anions from pairing. So fast a quench leaves more disorder than a real glass has, and the composition may really crystallise or unmix.", "cell": "Number 4 of 6. One cell's values scatter about the glass's.", "atoms_in_the_cell": {"Al": 8, "N": 30, "O": 31, "Si": 32}, "structure": {"method": "A learned potential's quench, last relaxed in r²SCAN+rVV10 by our DFT code.", "cubic_cell_side_angstrom": 10.705, "positions_angstrom": {"Al": [[2.77, 8.99, 4.87], [3.6, 5.97, 4.09], [8.24, 9.67, 3.01], [6.96, 5.92, 4.93], [2.93, 5.83, 7.04], [9.56, 7.4, 9.1], [6.93, 2.0, 1.93], [3.3, 10.61, 10.15]], "N": [[1.59, 8.48, 3.5], [0.22, 5.98, 3.36], [6.91, 8.88, 3.92], [8.32, 4.82, 4.09], [7.87, 10.13, 6.06], [9.67, 3.9, 9.64], [9.87, 9.71, 3.89], [3.17, 1.94, 7.03], [0.12, 3.46, 4.43], [2.38, 1.71, 4.22], [0.76, 0.47, 2.15], [0.79, 1.9, 6.47], [9.26, 3.83, 6.74], [5.53, 8.79, 6.35], [1.53, 10.24, 10.31], [4.06, 1.47, 9.7], [5.16, 8.28, 1.65], [2.59, 7.53, 0.37], [3.06, 7.19, 5.62], [1.48, 4.93, 0.08], [9.26, 4.05, 1.89], [5.34, 6.73, 4.33], [4.84, 5.93, 7.12], [3.6, 5.7, 2.2], [8.51, 2.06, 5.25], [3.95, 3.62, 0.75], [8.02, 2.01, 0.43], [6.53, 4.34, 5.85], [1.8, 3.27, 2.37], [6.4, 3.92, 2.06]], "O": [[0.21, 8.77, 1.37], [5.23, 3.34, 8.11], [9.63, 0.01, 0.01], [4.5, 9.37, 10.08], [0.59, 7.63, 9.73], [2.9, 4.48, 4.59], [4.17, 9.16, 3.87], [10.21, 10.22, 6.91], [5.43, 1.39, 1.46], [3.03, 1.11, 1.28], [1.39, 10.2, 5.4], [5.39, 0.59, 7.62], [8.29, 0.62, 8.61], [0.17, 2.3, 0.32], [3.51, 10.42, 5.93], [6.79, 7.84, 10.4], [1.54, 2.85, 8.98], [1.88, 4.45, 6.97], [7.61, 0.73, 3.19], [2.53, 6.38, 8.6], [9.08, 6.77, 10.63], [8.3, 8.8, 1.55], [5.07, 5.98, 0.29], [9.78, 6.06, 8.07], [7.52, 6.34, 1.95], [7.33, 4.87, 8.37], [5.86, 0.75, 5.13], [8.74, 8.76, 8.43], [0.05, 7.9, 5.61], [6.85, 10.37, 0.01], [7.66, 7.19, 5.89]], "Si": [[7.79, 4.81, 2.39], [8.73, 10.12, 7.59], [5.86, 9.06, 0.17], [0.58, 7.31, 4.17], [5.07, 4.71, 1.35], [5.43, 8.33, 3.36], [0.37, 0.53, 0.46], [4.26, 1.99, 0.57], [1.84, 2.92, 7.38], [8.13, 0.54, 10.25], [8.01, 3.69, 5.54], [9.24, 3.14, 0.43], [2.26, 0.98, 5.82], [1.28, 8.65, 0.17], [4.07, 7.07, 1.09], [7.95, 7.44, 0.79], [10.15, 2.66, 5.81], [10.56, 9.55, 5.48], [1.82, 6.44, 9.97], [2.04, 1.54, 2.54], [5.12, 10.48, 6.25], [8.97, 4.69, 8.2], [2.55, 4.41, 1.38], [0.62, 3.65, 9.98], [10.02, 4.6, 3.45], [1.83, 3.38, 4.11], [7.49, 0.75, 4.93], [5.96, 4.65, 7.44], [4.78, 7.26, 6.04], [0.48, 9.57, 2.78], [4.5, 1.88, 8.11], [7.1, 8.66, 5.6]]}}, "density": {"method": "The volume that VASP's r²SCAN+rVV10 gave after the learned potential's quench.", "known_error": "It was 4% from the measured density (root mean square) in 45 oxide glasses and dense films.", "g_per_cm3": 2.75}, "thermal_conductivity": {"method": "Calculated by the harmonic theory of Allen and Feldman, in r²SCAN+rVV10 without spin, by our plane-wave PAW DFT code. That relaxed the cell's atoms again at its volume, to 0.003 eV/Å, and found its force constants by perturbation theory, at 500 eV and Γ. They were interpolated to 4×4×4 wavevectors, with the long-ranged forces of the Born charges. A mode's diffusivity sums its couplings to the others by the heat flux, and we gave that sum's delta function a Gaussian's standard deviation of 1.7 meV, which is four spacings of the lower half of the modes. The modes have Bose–Einstein statistics, and the structure is frozen at every temperature. Anharmonicity, the long free paths of sound waves, any electrons' heat and a film's interfaces are left out.", "known_error": "It usually reads low, and it failed its check on films. For about 55 bulk oxide glasses at room temperature, it gave a median 0.8 of the measured value, and 0.65 to 1.1 for eight in ten. About a quarter of those were measured as diffusivities, which we multiplied by our own heat capacities. For 19 oxide and nitride films the median was 0.8 too, but that range was 0.5 to 1.6, and it predicted the changes between one laboratory's films no better than assuming none. In–Zn and In–Ga–Zn oxides read 0.45 to 0.75, and no oxide of Hf or Zr could be checked. Other temperatures are nearly unchecked, and the cold values can be much lower still, as Si₃N₄'s was at 100 K.", "at_300_k_w_per_m_k": 1.13, "along_x_y_and_z_at_300_k_w_per_m_k": [1.21, 1.23, 0.966], "by_temperature_w_per_m_k": {"100 K": 0.462, "150 K": 0.709, "200 K": 0.893, "250 K": 1.03, "300 K": 1.13, "400 K": 1.27, "500 K": 1.36, "600 K": 1.42}}, "dielectric_response": {"method": "Perturbation theory in r²SCAN+rVV10 by our DFT code, on a shifted 2×2×2 mesh, with the ions' part from the harmonic modes at Γ. One soft mode can dominate that part in a cell.", "known_error": "These weren't themselves checked against measurements. In 356 oxide cells both constants were a median 2% above those of a method in VASP, whose static constant erred by about 25% against measured oxides. That one was 1.6 to 1.8 times too high for five of nine films with much La or Zr, and only 0.4 to 0.6 of the four highest measured constants, those of Nb₂O₅, SrTa₂O₆, LaLuO₃ and a bismuth borate.", "electronic_dielectric_constant": 3.14, "static_dielectric_constant": 6.69, "mean_born_charges_e": {"Al": 2.74, "N": -2.21, "O": -1.84, "Si": 3.17}}, "run_times": ["r²SCAN+rVV10 relaxation, perturbation theory with a field and Allen–Feldman sums in our DFT code (101 atoms): 421 s on 16 vCPUs (AMD EPYC)."]}